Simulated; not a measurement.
{"formula": "Ca3Th2PuN6", "space_group": "C2/m", "property": "relaxed structure and formation energy", "method": {"name": "r²SCAN", "program": "dft", "known_error": "On compounds of Pa to Cm in our tests, with or without rVV10, it missed over 50 measured formation enthalpies by 0.07 to 0.08 eV per atom and 147 volumes by 2.2% on average."}, "notes": ["A learned potential took the relaxation's first steps, and DFT finished it. No distortion of lower symmetry was looked for, except any that an order of spins or orbitals brings, so the crystal may be unstable against one.", "The values with spin–orbit coupling rest on a further run, with no atom moved and the spins started along c. All the others leave it out. With Pa to Cm we haven't tested the coupling's effect on the formation energy against measurement, and it can differ much between functionals and between programs.", "The hull is built from a list of measured and predicted phases of these elements, in the same method. Most of those were relaxed by a learned potential and then loosely by DFT, which in a few left the potential's cell as it was.", "In our tests the cohesive energies of Th to Cm missed by up to 1 eV per atom.", "The density takes Pu's mass number as 244.", "A label such as Ca1 counts that element's sites, in the structure's order.", "The formation energy is relative to fcc Ca, fcc Th, distorted δ-Pu (not its usual form, antiferromagnetic in r²SCAN, unlike the real metal) and N₂ molecules.", "Our list of phases has no other structure of this formula, so none was compared.", "A partly filled 5f shell has several states in r²SCAN, and a calculation can end in one that is up to 0.1 eV per atom above the lowest, with another gap and another ranking of the magnetic orders.", "The moments on plutonium are the spins alone, without the orbital moment, which opposes the spin and is usually as large or larger. The real moments on plutonium, and their order, may be quite different, or they may vanish.", "Thorium and plutonium have no stable isotopes, so this crystal is radioactive.", "With spin–orbit coupling a gap in r²SCAN is usually too narrow, so it needn't be nearer the real one than the gap without.", "r²SCAN can choose the wrong magnetic order, or give one to a crystal that really has none."], "caution": "Some of these results are doubtful; see the notes after them.", "structure": {"cell": {"a": 6.249, "b": 10.845, "c": 6.131, "beta": 109.87}, "sites": [["Ca", "2a", 0, 0, 0], ["Ca", "4g", 0, 0.3379, 0], ["Th", "4h", 0, 0.1661, 0.5], ["Pu", "2d", 0, 0.5, 0.5], ["N", "4i", 0.247, 0, 0.7257], ["N", "8j", 0.2345, 0.3386, 0.722]], "relaxed_in": "r²SCAN", "before_relaxation": {"source": "a calculated one from the Alexandria database", "space_group": "C2/m", "cell": {"a": 6.261, "b": 10.851, "c": 6.144, "beta": 109.8}, "sites": [["Ca", "2a", 0, 0, 0], ["Ca", "4g", 0, 0.338, 0], ["Th", "4h", 0, 0.167, 0.5], ["Pu", "2d", 0, 0.5, 0.5], ["N", "4i", 0.2515, 0, 0.7199], ["N", "8j", 0.2343, 0.3395, 0.7217]]}}, "values": {"formation_energy_eV_per_atom": -1.556, "energy_above_hull_meV_per_atom": 21, "cohesive_energy_eV_per_atom": 5.73, "band_gap_eV": 0.99, "gap_is_direct": false, "least_direct_gap_eV": 1.06, "density_g_per_cm3": 7.76, "volume_Å3_per_atom": 16.28, "magnetic_order": "antiferromagnetic", "kind_of_order_is_decided_in_this_method": false, "net_moment_μB_per_formula_unit": 0.0, "formation_energy_with_spin_orbit_eV_per_atom": -1.571, "band_gap_with_spin_orbit_eV": 0.82, "dimensions_of_bonding": 3, "is_polar": false, "nearest_neighbours_Å": {"Pu–N": 2.39, "Th–N": 2.47, "Ca–N": 2.57}, "neighbours": {"Ca1": "6 N (4 at 2.61 and 2 at 2.64 Å) [CaN₆ octahedron, angles 84 to 96°]", "Ca2": "6 N (2 at 2.57, 2 at 2.60 and 2 at 2.72 Å) [CaN₆ octahedron, angles 86 to 94°]", "Th": "6 N (2 at 2.47 and 4 at 2.48 Å), 6 Ca (4 at 3.56 and 2 at 3.59 Å), 3 Th (1 at 3.60 and 2 at 3.62 Å) and 3 Pu (2 at 3.61 and 1 at 3.62 Å) [ThN₆ octahedron, angles 82 to 96°]", "Pu": "6 N (4 at 2.39 and 2 at 2.43 Å), 6 Ca (4 at 3.53 and 2 at 3.56 Å) and 6 Th (4 at 3.61 and 2 at 3.62 Å) [PuN₆ octahedron, angles 86 to 94°]", "N1": "1 Pu at 2.43 Å, 2 Th at 2.47 Å and 3 Ca (2 at 2.57 and 1 at 2.64 Å)", "N2": "1 Pu at 2.39 Å, 2 Th at 2.48 Å and 3 Ca (1 at 2.60, 1 at 2.61 and 1 at 2.72 Å)"}, "shortest_distances_of_other_pairs_Å": {"Ca–Ca": 3.52}, "lowest_mixture_of_other_formulas": [{"formula": "CaThN2", "space_group": "I4_1/amd", "share_of_atoms": 0.667, "formation_energy_eV_per_atom": -1.642, "structure_is_from": "OQMD"}, {"formula": "CaPuN2", "space_group": "R-3m", "share_of_atoms": 0.333, "formation_energy_eV_per_atom": -1.448, "structure_is_from": "Alexandria"}], "energy_above_that_mixture_meV_per_atom": 21}, "notes_on_the_results": {"notes": ["Through its 6 N, each Ca shares edges with 6 Ca, 4 Th and 2 Pu, and corners with 4 Th and 2 Pu. Through its 6 N, Th shares edges with 6 Ca, 3 Th and 3 Pu, and corners with 6 Ca. Through its 6 N, Pu shares edges with 6 Ca and 6 Th, and corners with 6 Ca.", "The magnetic order is undecided, since the lowest states are too close to rank with confidence.", "The gap depends on the order: in r²SCAN and on the same k-points, another state, with a net moment of 4.0 μB per formula unit, has a gap that is 0.22 eV narrower.", "Its gap is called direct or indirect in the zone of the magnetic cell, which is twice as large as the crystal's primitive cell and folds its bands. r²SCAN puts the filled 5f levels of plutonium too high and the empty ones too low, so the real gap may be much wider than r²SCAN's.", "A run with spin–orbit coupling can settle in several states, so it was started both afresh and from the saved density of a run without the coupling. The start from the density gives the values with the coupling, since it ended 23 meV per Pu atom below the fresh start, which had a gap of 0.89 eV. These starts can't rule out a still lower state. Each run that read the density was on the DFT code, and its time includes a repeat of the run that saved it."]}, "run_times": {"relaxation_and_ground_state": ["The learned potential PET-OMat, first guess at the structure, which DFT may not use (12 atoms): 12 s on 4 vCPUs (AMD EPYC).", "r²SCAN single point, 2 runs (12 atoms, spin-polarised): 61 s (4×4×4 k-mesh, light settings) and 85 s (60 k-points) on 4 vCPUs (Intel Xeon).", "r²SCAN single point, 8 runs (spin-polarised): from 30 s (24 atoms, 32 k-points, light settings) to 4.0 min (24 atoms, 108 k-points) on 16 vCPUs (Intel Xeon), summing to 9.5 min.", "r²SCAN relaxation (12 atoms, 96 k-points, spin-polarised, 8 steps): 1.8 min on 16 vCPUs (Intel Xeon).", "r²SCAN single point with band energies, 4 runs (24 atoms, spin-polarised): from 37 s (18 k-points, bands at 13 k-points) to 3.1 min (108 k-points, bands at 114 k-points) on 16 vCPUs (Intel Xeon), summing to 9.3 min.", "r²SCAN+SOC single point with band energies, 2 runs (24 atoms, 18 k-points): 17 min (bands at 13 k-points) and 48 min (with a search for the band edges over many further k-points) on 16 vCPUs (Intel Xeon).", "r²SCAN+SOC single point with band energies, 2 runs (24 atoms, 18 k-points): 16 min (bands at 13 k-points) and 3.7 h (with a search for the band edges over many further k-points) on 4 vCPUs (Intel Xeon).", "Together these used 39 vCPU-hours."]}}